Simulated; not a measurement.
{"formula": "HfB2O5", "space_group": "P2_1/c", "property": "relaxed structure and ground state", "method": {"name": "RPBE", "program": "dft", "in_general": "The crystal is relaxed with density functional theory in a plane-wave PAW code, using RPBE, a GGA functional, with spin. DFT starts from a learned potential's guess (PET-MAD or PET-OMat) where that lies near the starting structure, and from the starting structure too where the guess goes far. A few collinear magnetic orders are tried wherever a moment survives, and the relaxation keeps the starting symmetry unless such an order lowers it. All this is at 0 K, for perfectly ordered crystals, without zero-point energy, spin–orbit coupling, a Hubbard U or long-range dispersion forces."}, "values": {"volume_Å3_per_atom": 8.9, "density_g_per_cm3": 6.53, "formation_energy_eV_per_atom": -2.592, "band_gap_eV": 4.47, "least_direct_gap_eV": 4.6, "magnetic_order": "none"}, "structure": {"cell": {"a": 4.461, "b": 7.01, "c": 9.108, "beta": 90.52}, "sites": [["Hf", "4e", -0.0001, 0.1112, 0.1703], ["B", "4e", 0.4682, 0.0876, 0.668], ["B", "4e", 0.47, 0.7303, 0.5758], ["O", "4e", 0.2112, 0.59, 0.8193], ["O", "4e", 0.2274, 0.5997, 0.5321], ["O", "4e", 0.3098, 0.1542, 0.8095], ["O", "4e", 0.3313, 0.603, 0.1503], ["O", "4e", 0.3522, 0.2231, 0.5567]], "relaxed_in": "RPBE", "starting_structure": "a calculated one from the Materials Project", "before_relaxation": {"space_group": "P2_1/c", "cell": {"a": 4.373, "b": 6.889, "c": 8.959, "beta": 90.62}, "sites": [["Hf", "4e", 0.0008, 0.1119, 0.1705], ["B", "4e", 0.464, 0.0869, 0.6668], ["B", "4e", 0.4731, 0.7287, 0.5762], ["O", "4e", 0.2123, 0.5904, 0.8201], ["O", "4e", 0.2306, 0.5965, 0.5317], ["O", "4e", 0.3034, 0.155, 0.8086], ["O", "4e", 0.329, 0.6052, 0.1508], ["O", "4e", 0.3464, 0.2224, 0.5553]]}}, "notes_on_the_results": {"notes": ["Relaxed HfB₂O₅: space group P2_1/c, 32 atoms in the primitive cell, 8.90 Å³ per atom, 6.53 g/cm³", "Neighbours: Hf has 8 O at 2.10 to 2.49 Å [1 more O at 3.27 Å]. B1 and B2 have 4 O at 1.43 to 1.55 Å. O1 and O2 have 1 B at 1.43 to 1.47 Å and 2 Hf at 2.10 to 2.30 Å. O3 has 2 B at 1.52 and 1.55 Å (112° apart) and 2 Hf at 2.33 and 2.49 Å. O4 and O5 have 2 B at 1.48 to 1.49 Å (121 to 126° apart) and 1 Hf at 2.21 to 2.22 Å. The shortest Hf–Hf distance is 3.47 Å.", "Formation energy: −2.592 eV per atom, from hcp Hf (space group P6_3/mmc), α-rhombohedral B (space group R-3m) and O₂ molecules.", "Magnetism: no moments survive from a start with parallel spins.", "Band gap (RPBE): 4.47 eV, indirect, from the zone-boundary point k = (0.5, 0, 0) to Γ. The least direct gap is 4.60 eV, at a point near k = (0, 0.27, 0). Here k is in the reciprocal axes of the conventional cell."]}, "run_times": {"this_calculation": ["The learned potential PET-MAD, first guess at the structure, which DFT may not use (32 atoms): 17 s on 4 vCPUs (Intel Xeon).", "RPBE single point (32 atoms, 36 k-points, spin-polarised): 19 s on 4 vCPUs (AMD EPYC).", "RPBE single point (32 atoms, 140 k-points): 17 s on 16 vCPUs (Intel Xeon).", "RPBE relaxation (32 atoms, 36 k-points, 7 steps): 29 s on 16 vCPUs (Intel Xeon).", "RPBE single point with band energies, 2 runs (32 atoms, 36 k-points): 5 s (bands at 30 k-points) and 11 s (bands at 91 k-points) on 16 vCPUs (AMD EPYC).", "Together these used 19 vCPU-minutes."]}}